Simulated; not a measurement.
{"formula": "Ba7B4Se13", "space_group": "C2/c", "property": "electric field gradients and quadrupole couplings", "method": {"name": "r²SCAN+rVV10", "program": "dft", "known_error": "In our tests on 74 crystals, 83 quadrupole couplings of various elements lay typically 10% from the measured ones, and within 25% four times in five, though small ones can be far off."}, "notes": ["The gradients are for atoms at rest. Vzz is the tensor's principal value of largest size. A coupling is the size of eQVzz/h, for the isotope's tabulated quadrupole moment Q (Stone, IAEA, INDC(NDS)-0833, 2021). A site's number counts its element's sites in the structure's order.", "The remaining notes are on the crystal's structure and ground state.", "The gap in r²SCAN+rVV10 is typically 20 to 30% too narrow, by our tests."], "caution": "Some of these results are doubtful; see the notes after them.", "values": {"sites": {"Ba1": {"Vzz_1e21_V_per_m2": 2.31, "asymmetry": 0.83, "isotope": "137Ba", "quadrupole_coupling_size_MHz": 13.2, "highest_NQR_line_MHz": 7.3}, "Ba2": {"Vzz_1e21_V_per_m2": 2.21, "asymmetry": 0.47, "isotope": "137Ba", "quadrupole_coupling_size_MHz": 12.6, "highest_NQR_line_MHz": 6.52}, "Ba3": {"Vzz_1e21_V_per_m2": -6.03, "asymmetry": 0.33, "isotope": "137Ba", "quadrupole_coupling_size_MHz": 34.4, "highest_NQR_line_MHz": 17.5}, "Ba4": {"Vzz_1e21_V_per_m2": -3.15, "asymmetry": 0.6, "isotope": "137Ba", "quadrupole_coupling_size_MHz": 18.0, "highest_NQR_line_MHz": 9.51}, "Ba5": {"Vzz_1e21_V_per_m2": -4.33, "asymmetry": 0.82, "isotope": "137Ba", "quadrupole_coupling_size_MHz": 24.7, "highest_NQR_line_MHz": 13.7}, "B1": {"Vzz_1e21_V_per_m2": 2.14, "asymmetry": 0.24, "Vzz_axis": "at 88° to its shortest bond (to Se)", "isotope": "11B", "quadrupole_coupling_size_MHz": 2.1, "highest_NQR_line_MHz": 1.06}, "B2": {"Vzz_1e21_V_per_m2": 2.16, "asymmetry": 0.26, "Vzz_axis": "at 88° to its shortest bond (to Se)", "isotope": "11B", "quadrupole_coupling_size_MHz": 2.12, "highest_NQR_line_MHz": 1.07}, "Se1": {"Vzz_1e21_V_per_m2": -0.48, "asymmetry": 0.75}, "Se2": {"Vzz_1e21_V_per_m2": 20.5, "asymmetry": 0.88}, "Se3": {"Vzz_1e21_V_per_m2": 19.2, "asymmetry": 0.9}, "Se4": {"Vzz_1e21_V_per_m2": 20.8, "asymmetry": 0.81}, "Se5": {"Vzz_1e21_V_per_m2": 20.2, "asymmetry": 0.74}, "Se6": {"Vzz_1e21_V_per_m2": 21.4, "asymmetry": 0.87}, "Se7": {"Vzz_1e21_V_per_m2": 19.9, "asymmetry": 0.83}}}, "structure": {"cell": {"a": 10.5, "b": 25.007, "c": 10.506, "beta": 90.13}, "sites": [["Ba", "4e", 0, 0.0035, 0.25], ["Ba", "4e", 0, 0.5063, 0.25], ["Ba", "4e", 0, 0.8329, 0.25], ["Ba", "8f", 0.1066, 0.3282, 0.0291], ["Ba", "8f", 0.2211, 0.1739, 0.3567], ["B", "8f", 0.0996, 0.1162, 0.0683], ["B", "8f", 0.1795, 0.3879, 0.3503], ["Se", "4e", 0, 0.7055, 0.25], ["Se", "8f", 0.0502, 0.0805, 0.5008], ["Se", "8f", 0.0968, 0.1954, 0.0627], ["Se", "8f", 0.0976, 0.4255, 0.4906], ["Se", "8f", 0.1861, 0.3083, 0.346], ["Se", "8f", 0.2401, 0.0784, 0.1502], ["Se", "8f", 0.2451, 0.424, 0.2]], "relaxed_in": "r²SCAN+rVV10", "starting_structure": "a measured one from the Crystallography Open Database"}, "ground_state": {"method": "r²SCAN+rVV10", "program": "dft", "energy_above_hull_meV_per_atom": 0, "magnetic_order": "none"}, "notes_on_the_results": {"notes": ["By Löwdin's projections, B1's p orbital along the axis of Vzz holds 0.63 electrons, and the two across it 0.84 each on average; B2's p orbital along the axis of Vzz holds 0.63 electrons, and the two across it 0.84 each on average. These counts move charge from anions to cations, so they compare only between sites with like neighbours, and to about 0.03 electron. In our tests such counts followed large changes of a gradient, but not always those of about 10%.", "Where the asymmetry is near 1, Vzz's sign and axis say little."]}, "run_times": {"this_property": ["r²SCAN+rVV10 single point with electric field gradients (48 atoms, 36 k-points): 65 s on 16 vCPUs (AMD EPYC).", "r²SCAN+rVV10 single point (48 atoms, 36 k-points): 1.9 min on 16 vCPUs (AMD EPYC).", "Together these used 49 vCPU-minutes."]}}